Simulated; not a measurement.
{"formula": "K2PaUS6", "space_group": "P4/mmm", "property": "electric field gradients and quadrupole couplings", "method": {"name": "r²SCAN+rVV10", "program": "dft", "known_error": "In our tests on 74 crystals, none a known magnet or with a U, 83 quadrupole couplings lay typically 10% from the measured ones, but small ones can be far off, and in four salts with nearly degenerate d orbitals Fe's Mössbauer splittings were mostly 1.6 to 3 times too large."}, "notes": ["The gradients are for atoms at rest. Vzz is the tensor's principal value of largest size. A coupling is the size of eQVzz/h, for the isotope's tabulated quadrupole moment Q (Stone, IAEA, INDC(NDS)-0833, 2021). A site's number counts its element's sites in the structure's order.", "Spin–orbit coupling is left out, which can move the gradients at and beside Pa and U. In our tests it moved some heavy elements' by next to nothing, and Bi's in Bi₂Se₃ by over half.", "The gradients are those of the magnetic state, whose order, uneven filling of the orbitals or slight distortion can give a site a gradient or an asymmetry that the structure's symmetry forbids. Where it makes a site's atoms differ, the largest is given. An NQR line leaves out the hyperfine field of that order, which would split it.", "The remaining notes are on the crystal's structure and ground state.", "Few compounds of Pa have been made, so a missing competing phase is likelier than usual.", "A partly filled 5f shell has several states in r²SCAN, and a calculation can end in one that is up to 0.1 eV per atom above the lowest, with another gap and another ranking of the magnetic orders.", "The ground state's moments on uranium are the spins alone, without the orbital moments that spin–orbit coupling brings. The real moments on uranium, and their order, may be quite different, or they may vanish.", "r²SCAN puts the filled 5f levels of uranium too high and the empty ones too low, so the real gap may be much wider than r²SCAN's.", "With spin–orbit coupling a gap in r²SCAN+rVV10 is usually too narrow, so it needn't be nearer the real one than the gap without.", "r²SCAN+rVV10 can choose the wrong magnetic order, or give one to a crystal that really has none."], "caution": "Some of these results are doubtful; see the notes after them.", "structure": {"cell": {"a": 7.35, "c": 5.196}, "sites": [["K", "2e", 0, 0.5, 0.5], ["Pa", "1a", 0, 0, 0], ["U", "1c", 0.5, 0.5, 0], ["S", "1b", 0, 0, 0.5], ["S", "1d", 0.5, 0.5, 0.5], ["S", "4j", 0.251, 0.251, 0]], "relaxed_in": "r²SCAN+rVV10", "starting_structure": "a calculated one from the Alexandria database"}, "values": {"sites": {"K": {"Vzz_1e21_V_per_m2": 0.066, "asymmetry": 0.96, "Vzz_axis": "at right angles to c (towards a neighbouring S)", "isotope": "39K", "quadrupole_coupling_size_MHz": 0.097, "highest_NQR_line_MHz": 0.055}, "Pa": {"Vzz_1e21_V_per_m2": null}, "U": {"Vzz_1e21_V_per_m2": null}, "S1": {"Vzz_1e21_V_per_m2": -1.39, "asymmetry": 0.0, "isotope": "33S", "quadrupole_coupling_size_MHz": 2.34, "highest_NQR_line_MHz": 1.17}, "S2": {"Vzz_1e21_V_per_m2": 0.096, "asymmetry": 0.0, "isotope": "33S", "quadrupole_coupling_size_MHz": 0.162, "highest_NQR_line_MHz": 0.081}, "S3": {"Vzz_1e21_V_per_m2": -0.71, "asymmetry": 0.02, "isotope": "33S", "quadrupole_coupling_size_MHz": 1.19, "highest_NQR_line_MHz": 0.597}}}, "ground_state": {"method": "r²SCAN+rVV10", "program": "dft", "energy_above_hull_meV_per_atom": 22, "magnetic_order": "antiferromagnetic", "kind_of_order_is_decided_in_this_method": false}, "notes_on_the_results": {"notes": ["In 10²¹ V/m², Vzz comes out as −3.11 (asymmetry 0.00) at Pa and +3.47 (asymmetry 0.00) at U. That isn't given as a value, since the f shell may be partly filled, and this calculation can't be relied on for which of its orbitals are filled.", "Where the asymmetry is near 1, Vzz's sign and axis say little.", "The remaining notes are on the crystal's structure and ground state.", "The magnetic order is undecided, since the states that were compared may fill their orbitals differently.", "An earlier run with moments ended about 30 meV per atom below the ground state that is given, in a state of the electrons that the final runs didn't find again. So the crystal's energy is probably too high by about that, and the differences between its magnetic orders are in doubt."]}, "run_times": {"this_property": ["r²SCAN+rVV10 single point with electric field gradients (20 atoms, 64 k-points, spin-polarised): 21 s on 16 vCPUs (AMD EPYC)."]}}